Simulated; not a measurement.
{"formula": "AgPbF6", "space_group": "P-1", "property": "refractive index and optical absorption", "method": {"name": "r²SCAN by independent particles, moved to HSE06's gap, without excitons, local fields, phonons or spin–orbit coupling", "program": "dft", "known_error": "We have no test on magnets, and in our tests on 54 other crystals with direct gaps over 1.2 eV, it missed the refractive index measured below the gap by 3% on average."}, "notes": ["The onsets share the error of HSE06's gap. We have no test on such magnets, and in our tests on 44 magnetic insulators of 3d metals HSE06 missed the measured gap by 0.7 eV on average.", "The remaining notes are on the crystal's structure and ground state.", "r²SCAN can choose the wrong magnetic order, or give one to a crystal that really has none."], "caution": "Some of these results are doubtful; see the notes after them.", "structure": {"cell": {"a": 5.189, "b": 5.221, "c": 5.785, "alpha": 88.93, "beta": 65.84, "gamma": 61.49}, "sites": [["Ag", "1a", 0, 0, 0], ["Pb", "1g", 0, 0.5, 0.5], ["F", "2i", 0.1368, 0.1096, 0.2613], ["F", "2i", 0.1702, 0.2424, 0.7484], ["F", "2i", 0.4539, 0.4332, 0.2724]], "relaxed_in": "r²SCAN", "starting_structure": "a calculated one from the Materials Project"}, "values": {"refractive_index_at_long_wavelengths": 1.71, "electronic_permittivity": 2.94, "refractive_index_at_589_nm": 1.79, "refractive_index_at_589_nm_by_polarisation": {"at 53° from b": 1.7, "at 24° from a": 1.8, "nearly perpendicular to the ab plane": 1.86}, "birefringence_at_long_wavelengths": 0.13, "birefringence_at_589_nm": 0.165, "abbe_number": 8.4, "onset_of_direct_absorption_at_1_per_μm_eV": 2.82, "onset_above_band_gap_eV": 0.04, "onset_of_direct_absorption_at_10_per_μm_eV": 2.95, "direct_absorption_at_589_nm_per_μm": 0, "efficiency_of_an_ideal_solar_cell_0.5_μm_thick_by_direct_absorption_percent": 5.6}, "ground_state": {"method": "r²SCAN", "program": "dft", "energy_above_hull_meV_per_atom": 2, "magnetic_order": "antiferromagnetic"}, "notes_on_the_results": {"notes": ["Every transition is moved up by 1.70 eV, which makes the least direct gap 2.82 eV, as in HSE06. The band gap in HSE06 is 2.78 eV, and without phonons nothing is absorbed between the two.", "The transition across r²SCAN's least direct gap is forbidden or nearly so: its Kane energy 2|p|²/m is under 0.01 eV. No transition at that point up to 3.0 eV higher has a mean Kane energy of 1 eV.", "The polarisations' onsets lie close together: their spread, from where one reaches 1 per μm to where all do, is 0.03 eV.", "Up to 10 eV, the mean ε₂, smoothed by 0.1 eV, has 5 peaks, of which the lowest in energy and the most prominent are 1.4 at 3.1 eV, 3.3 at 5.2 eV, 1.6 at 7.2 eV and 1.6 at 9.1 eV.", "Sunlight (AM1.5G) offers 3.3 mA/cm² above the band gap of 2.78 eV, of which a film 500 nm thick on a mirror, with no reflection at its front, absorbs 2.4. With only the radiative loss of a perfect absorber with that gap, a film's efficiency would be 5.6%. That is as uncertain as the absorption near the edge.", "The shift exceeds the gap that it corrects, so the strength of the absorption near the edge is uncertain. Where that absorption is strong, the index is uncertain too, even at long wavelengths. In a magnet one shift for all transitions is crude, and those within an ion's own shell, which colour many such crystals, are missing. If p, d or f levels of Pb form a band edge, spin–orbit coupling mixes them, which can brighten a weak or forbidden transition, though not one that parity forbids.", "The remaining notes are on the crystal's structure and ground state.", "Without a U, the gap in r²SCAN of a compound with moments on an open d shell can be several times too narrow."]}, "run_times": {"this_property": ["HSE06 single point with band energies (16 atoms, 36 k-points, bands at 8 k-points, spin-polarised): 35 s on 16 vCPUs (AMD EPYC).", "r²SCAN single point with independent-particle optics (16 atoms, 160 k-points, 80-point k-mesh for the optics, 127 bands, k·p interpolation between the k-points, spin-polarised): 26 s on 16 vCPUs (AMD EPYC).", "r²SCAN single point with independent-particle optics (16 atoms, 160 k-points, 1 k-point for the optics, 22 empty bands, spin-polarised): 15 s on 16 vCPUs (AMD EPYC).", "Together these used 20 vCPU-minutes."]}}